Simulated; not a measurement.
{"formula": "RbAgMg2Br6", "space_group": "C2/c", "property": "electric field gradients and quadrupole couplings", "method": {"name": "r²SCAN+rVV10", "program": "dft", "known_error": "In our tests on 74 crystals, 83 quadrupole couplings of various elements lay typically 10% from the measured ones, and within 25% four times in five, though small ones can be far off."}, "notes": ["The gradients are for atoms at rest. Vzz is the tensor's principal value of largest size. A coupling is the size of eQVzz/h, for the isotope's tabulated quadrupole moment Q (Stone, IAEA, INDC(NDS)-0833, 2021). A site's number counts its element's sites in the structure's order.", "The remaining notes are on the crystal's structure and ground state.", "r²SCAN+rVV10 puts Cu's and Ag's filled d levels too high, so such a compound's gap is typically 1 to 2 eV too narrow, and can close."], "caution": "Some of these results are doubtful; see the notes after them.", "structure": {"cell": {"a": 14.559, "b": 12.511, "c": 7.889, "beta": 111.97}, "sites": [["Rb", "4e", 0, 0.1592, 0.25], ["Ag", "4e", 0, 0.8088, 0.25], ["Mg", "8f", 0.1901, 0.436, 0.2078], ["Br", "8f", 0.1393, 0.2627, 0.0496], ["Br", "8f", 0.1263, 0.0528, 0.6608], ["Br", "8f", 0.1256, 0.4183, 0.4688]], "relaxed_in": "r²SCAN+rVV10", "starting_structure": "a calculated one from the Alexandria database"}, "values": {"sites": {"Rb": {"Vzz_1e21_V_per_m2": -2.97, "asymmetry": 0.12, "isotope": "87Rb", "quadrupole_coupling_size_MHz": 9.57, "highest_NQR_line_MHz": 4.8}, "Ag": {"Vzz_1e21_V_per_m2": -6.15, "asymmetry": 0.02}, "Mg": {"Vzz_1e21_V_per_m2": 0.55, "asymmetry": 0.95, "isotope": "25Mg", "quadrupole_coupling_size_MHz": 2.63, "highest_NQR_line_MHz": 0.701}, "Br1": {"Vzz_1e21_V_per_m2": 20.8, "asymmetry": 0.42, "Vzz_axis": "at 25° to its shortest bond (to Mg)", "isotope": "79Br", "quadrupole_coupling_size_MHz": 155, "highest_NQR_line_MHz": 79.7}, "Br2": {"Vzz_1e21_V_per_m2": 16.6, "asymmetry": 0.32, "Vzz_axis": "at 22° to its shortest bond (to Mg)", "isotope": "79Br", "quadrupole_coupling_size_MHz": 124, "highest_NQR_line_MHz": 63.2}, "Br3": {"Vzz_1e21_V_per_m2": -15.3, "asymmetry": 0.91, "Vzz_axis": "at 89° to its shortest bond (to Mg)", "isotope": "79Br", "quadrupole_coupling_size_MHz": 114, "highest_NQR_line_MHz": 64.4}}}, "ground_state": {"method": "r²SCAN+rVV10", "program": "dft", "energy_above_hull_meV_per_atom": 107, "magnetic_order": "none"}, "notes_on_the_results": {"notes": ["By Löwdin's projections, Br1's p orbital along the axis of Vzz holds 1.81 electrons, and the two across it 1.95 each on average; Br2's p orbital along the axis of Vzz holds 1.84 electrons, and the two across it 1.94 each on average; Br3's p orbital along the axis of Vzz holds 1.98 electrons, and the two across it 1.88 each on average. These counts move charge from anions to cations, so they compare only between sites with like neighbours, and to about 0.03 electron. In our tests an imbalance of under 0.2 electron followed the gradient poorly.", "Where the asymmetry is near 1, Vzz's sign and axis say little.", "The remaining notes are on the crystal's structure and ground state.", "The crystal's relaxation moved far from the starting structure."]}, "run_times": {"this_property": ["r²SCAN+rVV10 single point with electric field gradients (20 atoms, 60 k-points): 15 s on 16 vCPUs (Intel Xeon).", "r²SCAN+rVV10 single point (20 atoms, 60 k-points): 29 s on 16 vCPUs (Intel Xeon).", "Together these used 12 vCPU-minutes."]}}